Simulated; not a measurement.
{"material": "amorphous Co₇₉Y₂₁", "nominal_atomic_percent": {"Co": 79.0, "Y": 21.0}, "how_its_cells_were_made": "The learned potential PET-OMat-S 1.0 cooled 4 melts of about 100 atoms (starting temperature 1500 to 1700 K) at 12 to 13 K/ps, with its pressure corrected to DFT's, to 45% of their starting temperature, and then to 300 K in a few ps. VASP, in r²SCAN at one k-point, with collinear spin from a ferromagnetic start, then relaxed each glass's atoms and volume at 0 K. So fast a quench leaves more disorder than a real glass has, and the composition may really crystallise or unmix.", "cell": "Number 4 of 4. One cell's values scatter about the glass's.", "atoms_in_the_cell": {"Co": 79, "Y": 21}, "structure": {"method": "A learned potential's quench, relaxed in r²SCAN by VASP.", "cubic_cell_side_angstrom": 11.41, "positions_angstrom": {"Co": [[7.43, 5.93, 9.66], [7.94, 0.72, 2.33], [8.87, 5.28, 0.15], [9.76, 8.62, 8.11], [7.59, 5.54, 2.29], [10.58, 0.56, 5.81], [0.07, 8.24, 2.75], [5.41, 4.62, 9.55], [9.9, 1.01, 3.42], [10.6, 7.84, 0.57], [8.46, 10.83, 0.41], [6.88, 9.96, 10.13], [5.72, 2.09, 9.25], [4.96, 8.53, 2.37], [10.32, 7.34, 6.24], [5.26, 11.23, 9.26], [9.63, 8.38, 4.28], [8.69, 6.49, 7.69], [7.82, 1.23, 10.25], [0.71, 8.57, 7.49], [10.06, 3.0, 5.21], [7.61, 3.55, 10.11], [4.04, 6.1, 7.73], [6.33, 6.5, 7.59], [3.01, 5.48, 9.91], [6.61, 10.2, 2.24], [3.56, 3.23, 10.2], [4.87, 3.84, 5.42], [4.21, 3.66, 7.76], [2.19, 7.15, 4.07], [0.64, 8.51, 5.1], [9.74, 3.1, 10.89], [5.38, 6.39, 1.89], [2.96, 5.12, 5.93], [1.74, 9.79, 3.45], [5.55, 4.04, 2.2], [3.64, 8.98, 4.45], [8.29, 10.44, 4.61], [9.42, 9.57, 10.18], [6.29, 0.37, 4.0], [10.43, 4.84, 6.74], [2.82, 7.73, 6.47], [6.56, 5.09, 0.23], [2.02, 4.47, 0.82], [1.03, 1.09, 8.24], [9.74, 1.42, 1.03], [10.94, 10.4, 3.97], [7.56, 8.21, 8.89], [7.42, 8.16, 3.45], [9.53, 4.79, 9.09], [11.14, 10.61, 8.57], [7.78, 3.0, 1.1], [5.73, 1.64, 2.02], [5.95, 9.59, 4.6], [10.34, 9.77, 6.2], [1.01, 6.31, 6.29], [6.28, 0.28, 0.29], [3.99, 11.29, 4.52], [2.88, 2.6, 5.85], [9.56, 6.81, 2.43], [7.94, 8.42, 6.14], [10.16, 0.51, 10.25], [0.19, 8.45, 9.88], [8.46, 1.22, 5.43], [3.23, 1.54, 8.61], [5.0, 9.73, 0.17], [4.16, 1.05, 10.89], [0.7, 5.99, 2.14], [4.37, 2.08, 3.86], [11.09, 6.57, 8.29], [0.64, 2.24, 6.26], [9.46, 7.12, 9.97], [9.09, 9.69, 2.39], [5.66, 2.88, 0.01], [3.59, 2.63, 1.29], [4.22, 4.92, 0.44], [11.22, 6.31, 4.25], [0.81, 4.27, 5.12], [2.08, 7.25, 8.86]], "Y": [[0.2, 5.58, 10.81], [8.49, 5.84, 4.94], [1.31, 1.51, 3.53], [9.87, 2.23, 8.15], [7.62, 7.96, 0.64], [5.29, 6.63, 4.81], [1.93, 10.84, 6.25], [10.37, 3.89, 2.37], [5.17, 9.06, 7.28], [5.3, 1.14, 6.55], [11.39, 10.47, 1.0], [1.14, 2.0, 11.03], [4.96, 7.37, 10.21], [3.0, 4.6, 3.24], [7.15, 3.89, 7.38], [1.46, 4.1, 8.12], [2.57, 10.18, 9.71], [7.29, 3.01, 3.94], [8.11, 10.9, 7.76], [2.47, 7.7, 1.09], [3.65, 11.13, 1.88]]}}, "density": {"method": "The volume that VASP's r²SCAN gave after the learned potential's quench.", "known_error": "Against 31 measured amorphous metals it was 3% high on average, and its root-mean-square error in a change was 9%.", "g_per_cm3": 7.29}}